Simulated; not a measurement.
{"formula": "Pd3Ge4", "space_group": "R-3m", "property": "electric field gradients and quadrupole couplings", "method": {"name": "r²SCAN", "program": "our DFT code", "known_error": "In our tests on 74 crystals, 83 quadrupole couplings of various elements lay typically 10% from the measured ones, and within 25% four times in five, though small ones can be far off."}, "notes": ["The gradients are for atoms at rest. Vzz is the tensor's principal value of largest size. A coupling is the size of eQVzz/h, for the isotope's tabulated quadrupole moment Q (Stone, IAEA, INDC(NDS)-0833, 2021). A site's number counts its element's sites in the structure's order."], "caution": "Some of these results are doubtful; see the notes after them.", "values": {"sites": {"Pd1": {"Vzz_1e21_V_per_m2": -6.17, "asymmetry": 0.0, "isotope": "105Pd", "quadrupole_coupling_size_MHz": 98.4, "highest_NQR_line_MHz": 29.5}, "Pd2": {"Vzz_1e21_V_per_m2": -2.73, "asymmetry": 0.0, "isotope": "105Pd", "quadrupole_coupling_size_MHz": 43.6, "highest_NQR_line_MHz": 13.1}, "Ge1": {"Vzz_1e21_V_per_m2": 1.08, "asymmetry": 0.0, "Vzz_axis": "along c (towards a neighbouring Pd)", "isotope": "73Ge", "quadrupole_coupling_size_MHz": 5.13, "highest_NQR_line_MHz": 0.856}, "Ge2": {"Vzz_1e21_V_per_m2": 7.03, "asymmetry": 0.0, "Vzz_axis": "along c", "isotope": "73Ge", "quadrupole_coupling_size_MHz": 33.3, "highest_NQR_line_MHz": 5.55}}}, "structure": {"cell": {"a": 3.941, "c": 27.169}, "sites": [["Pd", "3a", 0, 0, 0], ["Pd", "6c", 0, 0, 0.0989], ["Ge", "6c", 0, 0, 0.1951], ["Ge", "6c", 0, 0, 0.3805]], "relaxed_in": "r²SCAN", "starting_structure": "a calculated one from the Alexandria database"}, "ground_state": {"method": "r²SCAN", "program": "our DFT code", "energy_above_hull_meV_per_atom": 125, "magnetic_order": "none"}, "notes_on_the_results": {"notes": ["By Löwdin's projections, Ge1's p orbital along the axis of Vzz holds 0.87 electrons, and the two across it 0.86 each on average; Ge2's p orbital along the axis of Vzz holds 0.79 electrons, and the two across it 0.91 each on average. These counts move charge from anions to cations, so they compare only between sites with like neighbours, and to about 0.03 electron. In our tests an imbalance of under 0.2 electron followed the gradient poorly.", "The gradient at Pd1 and Pd2 is what is left of large parts that cancel. In our repeats of gradients over 0.3 × 10²¹ V/m² that passed our other checks, our DFT code's and VASP's sizes differed by over a quarter at 3 of 36 sites of Pd and 12 of 55 of Pt.", "At Pd1 and Pd2, a coarser mesh of k-points may change the gradient by up to a quarter, or by 0.04 × 10²¹ V/m² where it is small."]}, "run_times": {"this_property": ["Our DFT code, r²SCAN single point with electric field gradients, 2 runs (7 atoms): 8 s (2,000 k-points) and 16 s (3,888 k-points) on 16 vCPUs (AMD EPYC).", "Our DFT code, r²SCAN single point (7 atoms, 784 k-points): 34 s on 4 vCPUs (AMD EPYC).", "Together these used 8.7 vCPU-minutes."]}}